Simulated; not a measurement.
{"formula": "Rb4La3PaTe8", "space_group": "R-3m", "property": "magnetic ground state among collinear orders", "method": {"name": "r²SCAN+rVV10", "program": "dft", "known_error": "On compounds of Ce, Yb and the actinides in our tests, it told rightly whether a magnet has a net moment or is an antiferromagnet in 29 of 41, and gave moments to 30 of 43 that have no magnetic order. Its competing phases and elements may have used any of our builds. Put on one zero, their energies agreed within 0.13 meV per atom in nine of ten, but about one magnetic run in fifty ended in another state."}, "notes": ["The moments are spins alone, and a site's is that within a sphere whose radius is about 0.4 of its atom's shortest bond.", "The values with spin–orbit coupling rest on a further run, with no atom moved and the spins started along c. All the others leave it out.", "Few compounds of Pa have been made, so a missing competing phase is likelier than usual.", "A partly filled 5f shell has several states in r²SCAN, and a calculation can end in one that is up to 0.1 eV per atom above the lowest, with another gap and another ranking of the magnetic orders. In our tests, r²SCAN's volumes for metals with moments on uranium, plutonium or americium ran from 6% too small to 15% too large.", "The fillings of the 5f orbitals in these states weren't compared, so some of the difference between them may not be a coupling of the spins.", "r²SCAN+rVV10 can give a metal moments that are too large, or that the real one lacks, and can choose the wrong order."], "caution": "Some of these results are doubtful; see the notes after them.", "values": {"magnetic_order": "antiferromagnetic", "net_moment_μB_per_formula_unit": 0.0, "site_moments_μB": {"La": [0.04, -0.04, 0.0], "Pa": [1.5, -1.5]}, "with_spin_orbit": {"sizes_of_spin_moments_μB": {"Pa": 1.35}}, "without_it_on_the_same_k_points": {"sizes_of_spin_moments_μB": {"Pa": 1.5}}}, "structure": {"cell": {"a": 9.344, "c": 25.3}, "sites": [["Rb", "3a", 0, 0, 0], ["Rb", "9e", 0.5, 0, 0], ["La", "9d", 0.5, 0, 0.5], ["Pa", "3b", 0, 0, 0.5], ["Te", "6c", 0, 0, 0.2373], ["Te", "18h", 0.1634, 0.8366, 0.5698]], "relaxed_in": "r²SCAN+rVV10", "starting_structure": "a calculated one from the Alexandria database"}, "ground_state": {"method": "r²SCAN+rVV10", "program": "dft", "energy_above_hull_meV_per_atom": 13}, "notes_on_the_results": {"notes": ["By their coarse meshes of k-points, the list's energies can be several meV off.", "The moments on protactinium are the spins alone, without the orbital moment, which opposes the spin and is usually as large or larger. The real moments on protactinium, and their order, may be quite different, and in many such metals they vanish.", "Spins are opposed in 2/3 of the Pa–Pa pairs at 9.34 Å and in 1/3 at 10.01 Å. The spins form alternating (101) layers, 7.7 Å apart. With its spins parallel, the net moment is 1.99 μB per formula unit, which counts the spin outside the spheres too.", "This is the lowest state found from seven collinear starts. The list's distances and energies, per Pa, are from rougher runs with fewer k-points, on the structure to which parallel spins first relaxed. With the two compared states relaxed and with the full k-points, this state lies 29 meV per Pa below parallel spins. The list leaves out the state without moments, which lies at +700.", "Parallel spins gain 10.1 meV per Pa on leaving the crystal's symmetry, under which the electrons share a degenerate level's orbitals equally. That comes from filling some of those orbitals rather than others, together with the distortion, and mostly from the filling if the atoms hardly move. The comparison of the orders allows for it.", "Spin–orbit coupling, which the search of orders leaves out, splits an f shell's levels by itself, so the real crystal may gain nothing by distorting.", "The ground state's Fermi level lies about 0.4 eV above a gap of about 1.7 eV, with 4 electrons between them for every 32 atoms. DFT can miss strong correlation in the 5f bands of protactinium, so the real states at the Fermi level may be quite different.", "Spin–orbit coupling takes the ground state's density of states at the Fermi level from 0.34 to 0.42 per eV per atom."]}}